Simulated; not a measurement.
{"material": "amorphous SiO₂/largely crystalline HfO₂ with an oxide layer of 50% Ba and 50% Nb", "family": "dipole layers between amorphous silica and largely crystalline hafnia", "design": {"dopant": "Ba", "codopant": "Nb", "share": 50}, "added_cations_1e14_per_cm2": {"Ba": 3.63, "Nb": 3.63}, "method": "Learned potentials made this structure. NEP89 quenched the two films, and PET-MAD relaxed them, and then, with every mass set to 25 u, melted the middle of the stack at 5000 K, held it at 3200 K for 4.5 ps, cooled it to 1400 K in 9 ps and then to 100 K, and relaxed it. r²SCAN at 500 eV (PAW, Γ point, dipole correction) then relaxed it for up to 12 steps, towards 0.12 eV/Å. Atoms tagged 0 stayed where the potentials put them, and those tagged 2 moved as one body. The undoped stacks' and crystalline oxides' values were calculated beforehand in the DFT code, with the same PAW files. A threshold shift is the vacuum step of a blank, which is the same stack with a layer of HfO₂, less this stack's.", "check_against_measurements": "This method missed its check: for six elements, differences between mean shifts were 0.32 V off, where 0.25 was allowed and predicting no change gives 0.44. That supports a large change's direction, and not its size. The other quantities are unchecked. No measured shift was compared for Ba. No measured shift was compared for Nb.", "limits": "There is no silicon channel, gate metal or fixed charge, and the layer was put at the interface by hand. The potentials have no explicit long-range electrostatics. PET-MAD's energies favour large dipoles more than r²SCAN's do, so it probably exaggerates differences between layers. The slab's free faces can set its gap. The melt's height is fixed by an assumed volume for each oxide, which the added thickness mostly repeats.", "note": "This is one small glass. Its step scatters from glass to glass by 0.6 to 1.2 V, depending on the layer, so only the mean of many is a prediction. A state's shares are as the DFT code divides it among the atoms, and another division would give other shares.", "zero_of_the_shifts": "The blank only adds HfO₂ to HfO₂, which should shift nothing, yet its vacuum step lies 0.26 ± 0.05 V from that of the stack with no layer, for an unknown cause. So the zero of these shifts is unsure by about that much, and those from the blank were mostly more negative than the measured ones.", "threshold_shift_of_all_cells_V": {"mean": -0.804, "standard_error": 0.074, "cells": 128, "mean_from_the_stack_with_no_layer": -0.539}, "r2SCAN": {"vacuum_step_hafnia_less_silica_eV": -1.179, "slab_gap_eV": 3.318, "highest_filled_state_shares": {"O": 0.95, "Si": 0.0, "Hf": 0.05, "Ba": 0.0, "Nb": 0.0}, "lowest_empty_state_shares": {"O": 0.33, "Si": 0.04, "Hf": 0.0, "Ba": 0.0, "Nb": 0.63}, "threshold_shift_V": -0.116, "largest_force_left_eV_per_angstrom": 0.357, "dopants": {"Ba": {"effective_coordination_number": 5.74, "oxygen_bond_angstrom": 2.674, "share_of_its_oxygens_on_Si": 0.42, "share_of_its_oxygens_on_Hf": 0.54}, "Nb": {"effective_coordination_number": 4.16, "oxygen_bond_angstrom": 1.878, "share_of_its_oxygens_on_Si": 0.41, "share_of_its_oxygens_on_Hf": 0.35}}, "Si_O_Si_bridges": 42, "oxygens_on_one_Si": 12, "O_O_bonds": 0}, "structure_from_the_learned_potentials": {"cell_angstrom": [10.5, 10.5, 30.0], "elements": "O O Si O O O O Si O O O Si O O O Si O Si Si O O O O O O O Si O Si Si O O O Si O O Si O Si O Si O O O O Si O O Si O Si O O O O Si O O Si O O Si Si O O Si Si O Si Si O O O O Hf O O O O O O O O O Hf Hf O Hf Hf O O Hf O Hf O O O Hf O Hf Hf O O O O O O Hf Hf O O O Hf Hf O O Hf O Hf O O Hf O O O Hf O O O O Hf Hf O Hf O O O Hf O O O O Hf Hf O O Ba Ba Ba O Nb O O O O Nb Ba O O O O O Nb Nb O O", "tags": "1000100110000110010010110010011010101111100110011111001110000100111100112212111222122212111221121121212122212211121212112222122111122211211121211111111111111111111111", "positions_angstrom": [[6.388, 9.048, 10.057], [10.329, 9.98, 5.588], [3.38, 1.358, 6.292], [6.757, 5.049, 8.485], [10.032, 6.404, 12.195], [6.169, 8.656, 5.788], [4.841, 9.188, 7.971], [3.226, 1.682, 11.952], [5.304, 4.827, 12.927], [3.032, 5.545, 5.363], [8.821, 7.913, 5.664], [7.364, 7.682, 6.332], [7.902, 3.769, 6.516], [8.524, 7.442, 10.28], [4.673, 2.203, 12.455], [0.332, 0.782, 6.407], [10.494, 8.426, 7.697], [4.154, 2.078, 9.278], [10.331, 9.633, 8.786], [9.469, 2.91, 8.512], [8.952, 4.83, 10.376], [4.723, 3.605, 9.113], [5.435, 5.865, 10.523], [5.137, 0.811, 9.696], [10.488, 4.592, 6.808], [1.016, 7.548, 5.398], [10.038, 3.753, 9.801], [3.54, 8.05, 6.026], [9.413, 3.357, 6.952], [5.757, 6.182, 12.108], [0.178, 0.19, 14.891], [0.295, 0.471, 8.01], [10.491, 2.809, 11.037], [10.304, 8.426, 6.066], [1.54, 6.379, 13.877], [1.853, 0.997, 5.971], [1.152, 6.167, 12.342], [1.997, 2.27, 12.805], [0.786, 3.304, 12.397], [7.448, 6.09, 12.221], [1.24, 6.799, 15.414], [9.912, 2.078, 6.084], [6.963, 6.157, 6.028], [6.475, 3.53, 11.008], [0.808, 4.637, 9.269], [3.625, 4.202, 6.129], [1.872, 6.428, 7.529], [2.998, 2.121, 10.409], [7.749, 8.506, 9.362], [3.703, 9.049, 10.205], [5.903, 4.502, 9.777], [0.798, 9.495, 10.1], [3.558, 1.579, 7.898], [3.666, 2.724, 5.44], [6.8, 2.828, 13.745], [5.007, 9.689, 9.48], [7.726, 8.804, 15.461], [4.324, 0.111, 5.824], [2.386, 6.914, 6.045], [5.187, 4.408, 6.497], [7.48, 7.823, 7.931], [1.43, 9.649, 14.648], [4.714, 9.126, 6.369], [2.556, 3.998, 7.353], [2.892, 10.007, 15.185], [8.737, 6.183, 11.235], [5.839, 3.339, 12.537], [5.305, 0.571, 15.994], [6.7, 4.818, 6.874], [1.29, 4.928, 7.765], [0.877, 8.367, 15.495], [8.784, 9.748, 9.224], [6.435, 5.768, 24.572], [1.185, 8.522, 22.812], [9.745, 5.186, 17.748], [1.176, 5.795, 22.62], [0.876, 4.171, 18.469], [1.56, 4.679, 11.918], [2.552, 6.364, 16.226], [4.689, 8.524, 22.8], [4.687, 0.549, 22.615], [6.435, 0.518, 24.568], [8.0, 1.399, 18.854], [2.932, 5.77, 24.566], [9.937, 9.642, 23.109], [8.183, 1.805, 24.205], [2.837, 4.58, 20.999], [8.184, 7.054, 24.202], [1.36, 0.462, 20.533], [9.877, 9.73, 20.831], [2.44, 1.514, 17.172], [4.685, 1.807, 24.199], [4.683, 3.273, 22.81], [4.493, 1.414, 20.594], [9.388, 3.705, 16.659], [9.934, 8.207, 24.637], [6.492, 4.51, 20.951], [7.967, 0.425, 20.54], [6.432, 8.21, 24.624], [4.59, 5.344, 20.31], [4.684, 7.059, 24.194], [3.595, 7.228, 20.115], [6.432, 2.959, 24.633], [4.535, 3.124, 15.208], [1.18, 3.27, 22.809], [9.932, 5.765, 24.572], [8.191, 8.519, 22.812], [10.368, 8.545, 19.126], [9.93, 4.389, 23.102], [9.931, 2.957, 24.63], [8.139, 4.634, 19.007], [9.914, 4.673, 20.996], [7.915, 5.948, 20.531], [2.931, 4.39, 23.102], [6.138, 6.924, 20.268], [2.938, 8.209, 24.623], [2.853, 6.862, 18.173], [9.938, 0.517, 24.581], [6.839, 3.068, 19.198], [8.715, 7.303, 19.222], [2.932, 2.958, 24.629], [2.938, 9.642, 23.098], [8.19, 0.543, 22.624], [4.686, 5.794, 22.616], [0.866, 6.931, 18.608], [1.183, 1.806, 24.201], [2.939, 0.518, 24.566], [4.701, 0.282, 18.98], [3.686, 8.646, 17.92], [6.478, 9.647, 20.888], [3.66, 0.08, 17.1], [6.435, 4.391, 23.104], [8.181, 3.266, 22.809], [1.182, 7.056, 24.201], [0.016, 1.923, 20.192], [2.568, 2.05, 20.53], [8.182, 5.794, 22.62], [1.061, 3.684, 20.352], [4.863, 3.161, 19.589], [6.498, 3.115, 17.172], [1.18, 0.547, 22.62], [4.116, 5.403, 18.389], [6.441, 9.642, 23.098], [4.934, 8.688, 19.736], [8.007, 6.323, 16.847], [1.976, 7.222, 11.417], [2.135, 3.618, 15.71], [8.505, 4.844, 14.549], [5.439, 9.723, 13.516], [6.57, 1.812, 20.887], [2.157, 9.09, 11.317], [1.35, 9.249, 13.055], [7.993, 1.206, 15.548], [6.309, 8.57, 18.145], [9.3, 9.281, 17.628], [8.749, 10.286, 14.737], [10.237, 1.496, 17.461], [3.174, 9.956, 20.97], [10.459, 3.546, 13.708], [1.23, 9.955, 18.831], [8.102, 10.276, 13.111], [10.498, 5.973, 15.973], [6.035, 2.278, 15.621], [7.81, 8.077, 17.272], [5.163, 7.499, 12.686], [3.267, 0.085, 12.116]]}, "structure_after_r2SCAN": {"cell_angstrom": [10.5, 10.5, 30.0], "elements": "O O Si O O O O Si O O O Si O O O Si O Si Si O O O O O O O Si O Si Si O O O Si O O Si O Si O Si O O O O Si O O Si O Si O O O O Si O O Si O O Si Si O O Si Si O Si Si O O O O Hf O O O O O O O O O Hf Hf O Hf Hf O O Hf O Hf O O O Hf O Hf Hf O O O O O O Hf Hf O O O Hf Hf O O Hf O Hf O O Hf O O O Hf O O O O Hf Hf O Hf O O O Hf O O O O Hf Hf O O Ba Ba Ba O Nb O O O O Nb Ba O O O O O Nb Nb O O", "tags": "1000100110000110010010110010011010101111100110011111001110000100111100112212111222122212111221121121212122212211121212112222122111122211211121211111111111111111111111", "positions_angstrom": [[6.386, 9.036, 10.041], [10.329, 9.98, 5.588], [3.38, 1.358, 6.292], [6.757, 5.049, 8.485], [10.0, 6.44, 12.23], [6.169, 8.656, 5.788], [4.841, 9.188, 7.971], [3.18, 1.707, 11.964], [5.204, 4.952, 12.873], [3.032, 5.545, 5.363], [8.821, 7.913, 5.664], [7.364, 7.682, 6.332], [7.902, 3.769, 6.516], [8.569, 7.48, 10.262], [4.594, 2.306, 12.469], [0.332, 0.782, 6.407], [10.494, 8.426, 7.697], [4.159, 2.074, 9.282], [10.331, 9.633, 8.786], [9.469, 2.91, 8.512], [8.96, 4.864, 10.366], [4.723, 3.605, 9.113], [5.404, 5.926, 10.457], [5.161, 0.819, 9.67], [10.488, 4.592, 6.808], [1.016, 7.548, 5.398], [10.035, 3.765, 9.801], [3.54, 8.05, 6.026], [9.413, 3.357, 6.952], [5.718, 6.264, 12.036], [-0.17, 0.362, 14.768], [0.295, 0.471, 8.01], [10.478, 2.817, 11.02], [10.304, 8.426, 6.066], [1.474, 6.425, 13.982], [1.853, 0.997, 5.971], [1.118, 6.183, 12.435], [1.897, 2.226, 12.77], [0.71, 3.295, 12.434], [7.407, 6.147, 12.161], [1.012, 7.002, 15.428], [9.912, 2.078, 6.084], [6.963, 6.157, 6.028], [6.432, 3.6, 11.04], [0.811, 4.644, 9.267], [3.625, 4.202, 6.129], [1.872, 6.428, 7.529], [2.99, 2.094, 10.398], [7.752, 8.523, 9.353], [3.677, 9.09, 10.207], [5.88, 4.532, 9.776], [0.785, 9.476, 10.104], [3.558, 1.579, 7.898], [3.666, 2.724, 5.44], [6.707, 3.021, 13.792], [5.009, 9.694, 9.486], [7.341, 9.101, 15.55], [4.324, 0.111, 5.824], [2.386, 6.914, 6.045], [5.187, 4.408, 6.497], [7.48, 7.823, 7.931], [1.062, 9.796, 14.62], [4.714, 9.126, 6.369], [2.556, 3.998, 7.353], [2.415, 10.139, 15.422], [8.734, 6.217, 11.221], [5.745, 3.448, 12.557], [4.998, 0.828, 16.05], [6.7, 4.818, 6.874], [1.29, 4.928, 7.765], [0.32, 8.459, 15.244], [8.778, 9.771, 9.196], [6.097, 6.132, 24.638], [0.847, 8.886, 22.878], [9.412, 5.432, 17.767], [0.839, 6.159, 22.686], [0.518, 4.425, 18.558], [1.498, 4.693, 12.01], [2.318, 7.038, 16.348], [4.351, 8.888, 22.866], [4.35, 0.913, 22.681], [6.098, 0.882, 24.634], [7.724, 1.802, 18.921], [2.595, 6.134, 24.632], [9.6, 10.006, 23.175], [7.845, 2.169, 24.271], [2.487, 4.915, 21.069], [7.846, 7.418, 24.268], [1.04, 0.778, 20.594], [9.541, 10.087, 20.922], [2.207, 1.855, 17.366], [4.347, 2.171, 24.265], [4.346, 3.637, 22.876], [4.167, 1.791, 20.653], [8.868, 3.961, 16.769], [9.597, 8.571, 24.703], [6.141, 4.864, 21.018], [7.655, 0.833, 20.608], [6.095, 8.574, 24.69], [4.214, 5.68, 20.372], [4.347, 7.423, 24.26], [3.239, 7.58, 20.231], [6.095, 3.324, 24.699], [4.392, 3.324, 15.059], [0.843, 3.634, 22.875], [9.594, 6.129, 24.638], [7.853, 8.883, 22.878], [9.958, 8.899, 19.234], [9.592, 4.753, 23.168], [9.594, 3.322, 24.696], [7.766, 5.028, 19.059], [9.559, 4.988, 21.068], [7.551, 6.298, 20.603], [2.594, 4.754, 23.168], [5.754, 7.255, 20.336], [2.6, 8.573, 24.689], [2.409, 7.353, 18.356], [9.6, 0.881, 24.647], [6.516, 3.426, 19.218], [8.283, 7.731, 19.354], [2.594, 3.323, 24.695], [2.6, 10.006, 23.164], [7.852, 0.908, 22.69], [4.348, 6.158, 22.683], [0.426, 7.267, 18.686], [0.845, 2.17, 24.267], [2.601, 0.882, 24.632], [4.435, 0.668, 19.052], [3.376, 9.05, 18.105], [6.169, 10.026, 20.953], [3.368, 0.392, 17.182], [6.097, 4.755, 23.17], [7.843, 3.63, 22.875], [0.844, 7.42, 24.267], [-0.319, 2.22, 20.263], [2.233, 2.382, 20.603], [7.844, 6.158, 22.686], [0.703, 3.978, 20.453], [4.511, 3.554, 19.624], [6.028, 3.392, 17.24], [0.842, 0.911, 22.686], [3.556, 5.759, 18.443], [6.104, 10.006, 23.164], [4.607, 9.052, 19.86], [7.886, 6.71, 16.878], [1.969, 7.262, 11.547], [2.611, 4.244, 16.6], [8.49, 4.968, 14.47], [5.061, 9.61, 13.869], [6.235, 2.193, 20.928], [2.145, 9.122, 11.337], [1.28, 9.42, 13.035], [7.753, 1.442, 15.68], [5.931, 8.832, 18.205], [8.938, 9.662, 17.716], [8.385, 10.526, 14.742], [10.006, 1.822, 17.394], [2.874, 10.299, 21.017], [10.247, 3.516, 13.65], [0.899, 10.221, 18.91], [7.552, 10.604, 13.21], [10.453, 5.991, 16.061], [5.841, 2.492, 15.64], [7.486, 8.422, 17.374], [5.141, 7.596, 12.605], [3.289, 0.105, 12.145]]}, "run_times": ["melt and quench of 2 cells with the learned potential PET-MAD, 64 runs (166 atoms): 2,887 to 5,037 s each on 4 vCPUs (AMD EPYC, Intel Xeon).", "r²SCAN relaxation, 128 runs (166 atoms): 111 to 1,310 s each on 16 vCPUs (AMD EPYC, Intel Xeon).", "HSE06 single point, 4 runs (166 atoms): 377 to 458 s each on 16 vCPUs (AMD EPYC)."]}